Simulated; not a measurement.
{"material": "amorphous SiO₂/largely crystalline HfO₂ with an oxide layer of Ac, at 3.6×10¹⁴ cations/cm²", "family": "thinner and thicker dipole layers between amorphous silica and largely crystalline hafnia", "design": {"dopant": "Ac", "codopant": null, "share": 50, "cations": 4}, "added_cations_1e14_per_cm2": {"Ac": 3.63}, "method": "Learned potentials made this structure. NEP89 quenched the two films, and PET-MAD relaxed them, and then, with every mass set to 25 u, melted the middle of the stack at 5000 K, held it at 3200 K for 4.5 ps, cooled it to 1400 K in 9 ps and then to 100 K, and relaxed it. r²SCAN at 500 eV (PAW, Γ point, dipole correction) then relaxed it for up to 12 steps, towards 0.12 eV/Å. Atoms tagged 0 stayed where the potentials put them, and those tagged 2 moved as one body. The undoped stacks' and crystalline oxides' values were calculated beforehand in the DFT code, with the same PAW files. A threshold shift is the vacuum step of a blank, which is the same stack with a layer of HfO₂, less this stack's. The blank's layer has as many cations as this one. What HSE06 adds to the blank is taken from a blank with eight. No cell was tested for whether bonds still join the silica to the hafnia.", "check_against_measurements": "At this dose the method failed its check. With La, Al and Y, mean shifts from the blank were 0.165 V off, where predicting no shift gives 0.166, though the three came out in the measured order. From the stack with no layer, which wasn't the check's zero, they were 0.05 V off. The measured values were interpolated or scaled from other doses, and the other elements and quantities are unchecked at this one. No measured shift was compared for Ac.", "limits": "There is no silicon channel, gate metal or fixed charge, and the layer was put at the interface by hand. The potentials have no explicit long-range electrostatics. PET-MAD's energies favour large dipoles more than r²SCAN's do, so it probably exaggerates differences between layers. The slab's free faces can set its gap. The melt's height is fixed by an assumed volume for each oxide, which the added thickness mostly repeats.", "note": "This is one small glass. Its step scatters from glass to glass by 0.6 to 1.2 V, depending on the layer, so only the mean of many is a prediction. A state's shares are as the DFT code divides it among the atoms, and another division would give other shares.", "zero_of_the_shifts": "The blank only adds HfO₂ to HfO₂, which should shift nothing, yet its vacuum step lies 0.21 ± 0.05 V from that of the stack with no layer, for an unknown cause. So the zero of these shifts is unsure by about that much, and those from the blank were mostly more negative than the measured ones.", "threshold_shift_of_all_cells_V": {"mean": -0.321, "standard_error": 0.074, "cells": 128, "mean_from_the_stack_with_no_layer": -0.108}, "r2SCAN": {"vacuum_step_hafnia_less_silica_eV": -1.044, "slab_gap_eV": 3.983, "highest_filled_state_shares": {"O": 0.92, "Si": 0.02, "Hf": 0.02, "Ac": 0.04}, "lowest_empty_state_shares": {"O": 0.46, "Si": 0.01, "Hf": 0.51, "Ac": 0.02}, "threshold_shift_V": 0.057, "largest_force_left_eV_per_angstrom": 0.082, "dopants": {"Ac": {"effective_coordination_number": 5.3, "oxygen_bond_angstrom": 2.508, "share_of_its_oxygens_on_Si": 0.59, "share_of_its_oxygens_on_Hf": 0.47}}, "Si_O_Si_bridges": 40, "oxygens_on_one_Si": 15, "O_O_bonds": 0}, "structure_from_the_learned_potentials": {"cell_angstrom": [10.5, 10.5, 28.0], "elements": "O O Si O O O O O O Si Si O Si Si Si O O O Si O O O Si O O O Si Si O O Si O O O Si O Si O O Si O O O O O Si O Si O Si Si O O Si Si Si O O O O O Si O O O O Si Si O O O O Hf Hf O Hf O O Hf O Hf O O Hf Hf O Hf O Hf O O O O O O Hf O O O O O Hf O Hf O O Hf Hf O O Hf O O O O O O O O O Hf O O O O Hf O O Hf Hf Hf O O Hf O Hf Hf O O O O O Hf O O Ac Ac O Ac O O Ac O O", "tags": "1000010001111101010001000001111010010001110111011001110010010001001010101112121211112221212222111111221111212121222121221211221211112222222211221111111111", "positions_angstrom": [[5.503, 4.418, 10.108], [2.27, 1.735, 8.307], [4.449, 5.534, 6.109], [8.019, 7.15, 5.117], [8.524, 3.012, 6.341], [9.649, 7.042, 9.782], [5.318, 6.712, 5.368], [0.569, 9.319, 8.557], [6.514, 10.289, 7.607], [2.858, 0.758, 9.504], [0.716, 5.537, 12.019], [5.79, 8.694, 9.624], [0.698, 1.208, 11.771], [4.375, 3.786, 15.703], [6.81, 8.898, 8.424], [6.62, 4.764, 12.552], [5.598, 1.404, 5.744], [8.323, 9.141, 9.094], [6.651, 0.181, 6.009], [6.735, 7.722, 7.314], [9.37, 0.597, 7.76], [3.742, 3.095, 12.153], [8.494, 4.187, 7.454], [1.124, 5.967, 8.232], [9.398, 8.479, 6.808], [2.342, 7.92, 7.086], [1.857, 1.486, 6.719], [9.604, 3.47, 10.114], [4.18, 1.27, 10.27], [1.805, 4.71, 12.833], [6.616, 3.917, 11.224], [7.057, 4.287, 8.154], [1.428, 2.123, 12.97], [2.818, 5.676, 6.015], [5.484, 4.293, 8.499], [1.258, 5.388, 17.205], [4.62, 2.615, 6.242], [8.17, 0.663, 5.572], [8.886, 5.684, 7.038], [5.945, 8.568, 11.248], [9.947, 6.013, 12.817], [6.973, 7.347, 11.59], [1.88, 10.378, 6.487], [1.66, 0.016, 16.981], [10.203, 2.186, 10.874], [0.477, 6.244, 9.67], [4.791, 5.529, 7.704], [10.246, 1.816, 18.032], [4.575, 8.323, 12.011], [1.972, 9.331, 7.72], [1.638, 6.504, 6.766], [8.162, 3.834, 10.678], [10.444, 0.051, 12.572], [2.539, 3.304, 13.194], [9.27, 1.555, 6.437], [6.573, 7.714, 5.695], [1.432, 6.615, 10.988], [0.367, 1.914, 6.16], [4.869, 4.063, 5.509], [6.208, 2.362, 11.523], [4.868, 2.918, 7.843], [9.285, 6.987, 6.155], [3.149, 9.836, 8.712], [5.645, 4.3, 14.932], [9.59, 3.572, 8.482], [6.321, 9.27, 5.222], [4.689, 1.809, 11.726], [9.541, 9.507, 8.063], [1.751, 0.629, 10.692], [3.066, 2.214, 5.922], [0.21, 4.688, 10.527], [0.346, 6.641, 5.764], [4.879, 4.228, 18.79], [7.685, 8.251, 15.631], [9.344, 1.566, 16.735], [3.074, 0.648, 21.346], [6.666, 3.08, 18.101], [8.324, 9.739, 20.867], [4.86, 9.422, 18.881], [6.572, 7.334, 22.881], [8.024, 9.106, 18.803], [5.857, 8.919, 14.8], [6.863, 1.418, 15.117], [6.531, 1.226, 17.083], [10.073, 5.895, 21.357], [3.07, 4.521, 22.831], [8.327, 3.23, 22.454], [3.267, 8.249, 18.578], [4.825, 8.482, 22.452], [9.738, 8.047, 15.606], [1.325, 7.011, 21.065], [4.822, 1.766, 21.061], [4.824, 7.013, 21.063], [3.072, 9.772, 22.814], [4.691, 0.802, 12.961], [8.248, 4.453, 18.654], [3.108, 5.537, 19.182], [1.224, 2.459, 17.58], [10.339, 0.531, 19.049], [4.131, 4.838, 16.96], [10.072, 7.333, 22.88], [3.074, 5.894, 21.358], [9.835, 3.112, 18.938], [1.377, 4.199, 18.783], [3.246, 2.976, 18.902], [8.839, 5.013, 16.843], [6.573, 5.898, 21.354], [3.058, 1.389, 17.586], [10.078, 2.081, 22.874], [4.792, 0.136, 17.263], [8.324, 8.485, 22.452], [8.293, 9.604, 14.113], [8.329, 4.49, 20.874], [1.328, 1.765, 21.055], [1.319, 9.737, 20.867], [6.52, 5.416, 19.216], [6.576, 9.777, 22.824], [7.683, 9.967, 16.974], [4.829, 9.738, 20.868], [10.078, 4.523, 22.832], [1.362, 9.355, 18.644], [3.074, 2.078, 22.881], [6.319, 8.198, 19.108], [10.017, 8.44, 18.816], [4.819, 4.487, 20.875], [4.823, 3.23, 22.456], [8.084, 7.46, 17.494], [6.574, 4.524, 22.826], [2.899, 6.678, 17.232], [6.362, 10.476, 13.756], [10.041, 6.851, 17.377], [3.032, 0.272, 19.245], [8.322, 7.014, 21.063], [10.076, 0.646, 21.348], [6.574, 2.084, 22.877], [1.324, 8.481, 22.452], [6.574, 0.648, 21.349], [3.076, 7.331, 22.883], [10.073, 9.775, 22.822], [8.325, 1.765, 21.061], [3.59, 7.009, 15.488], [1.286, 7.899, 17.189], [1.326, 3.23, 22.453], [1.324, 4.486, 20.872], [6.629, 0.352, 19.164], [7.969, 4.44, 14.542], [5.003, 6.684, 13.639], [7.262, 6.587, 14.664], [9.032, 8.316, 11.807], [3.073, 3.516, 14.717], [4.554, 2.394, 16.524], [10.273, 10.375, 15.16], [6.823, 9.856, 11.829], [10.038, 5.647, 19.192]]}, "structure_after_r2SCAN": {"cell_angstrom": [10.5, 10.5, 28.0], "elements": "O O Si O O O O O O Si Si O Si Si Si O O O Si O O O Si O O O Si Si O O Si O O O Si O Si O O Si O O O O O Si O Si O Si Si O O Si Si Si O O O O O Si O O O O Si Si O O O O Hf Hf O Hf O O Hf O Hf O O Hf Hf O Hf O Hf O O O O O O Hf O O O O O Hf O Hf O O Hf Hf O O Hf O O O O O O O O O Hf O O O O Hf O O Hf Hf Hf O O Hf O Hf Hf O O O O O Hf O O Ac Ac O Ac O O Ac O O", "tags": "1000010001111101010001000001111010010001110111011001110010010001001010101112121211112221212222111111221111212121222121221211221211112222222211221111111111", "positions_angstrom": [[5.447, 4.37, 10.094], [2.27, 1.735, 8.307], [4.449, 5.534, 6.109], [8.019, 7.15, 5.117], [8.524, 3.012, 6.341], [9.523, 6.88, 9.68], [5.318, 6.712, 5.368], [0.569, 9.319, 8.557], [6.514, 10.289, 7.607], [2.87, 0.752, 9.494], [0.602, 5.424, 12.012], [5.698, 8.693, 9.525], [0.612, 1.083, 11.683], [4.243, 3.613, 15.522], [6.81, 8.898, 8.424], [6.636, 4.802, 12.424], [5.598, 1.404, 5.744], [8.319, 9.129, 9.088], [6.651, 0.181, 6.009], [6.735, 7.722, 7.314], [9.37, 0.597, 7.76], [3.571, 3.01, 12.077], [8.494, 4.187, 7.454], [1.124, 5.967, 8.232], [9.398, 8.479, 6.808], [2.342, 7.92, 7.086], [1.857, 1.486, 6.719], [9.56, 3.377, 10.091], [4.204, 1.25, 10.23], [1.725, 4.625, 12.813], [6.571, 3.857, 11.183], [7.057, 4.287, 8.154], [1.232, 2.027, 12.916], [2.818, 5.676, 6.015], [5.484, 4.293, 8.499], [1.127, 5.185, 16.953], [4.62, 2.615, 6.242], [8.17, 0.663, 5.572], [8.886, 5.684, 7.038], [5.777, 8.604, 11.153], [9.787, 5.794, 12.779], [6.725, 7.327, 11.506], [1.88, 10.378, 6.487], [1.56, -0.167, 16.753], [10.124, 2.05, 10.782], [0.394, 6.16, 9.652], [4.791, 5.529, 7.704], [10.117, 1.61, 17.793], [4.409, 8.441, 11.921], [1.972, 9.331, 7.72], [1.638, 6.504, 6.766], [8.105, 3.687, 10.632], [10.367, -0.129, 12.4], [2.379, 3.171, 13.14], [9.27, 1.555, 6.437], [6.573, 7.714, 5.695], [1.265, 6.571, 11.015], [0.367, 1.914, 6.16], [4.869, 4.063, 5.509], [6.116, 2.349, 11.593], [4.868, 2.918, 7.843], [9.285, 6.987, 6.155], [3.149, 9.836, 8.712], [5.413, 4.084, 14.598], [9.59, 3.572, 8.482], [6.321, 9.27, 5.222], [4.602, 1.769, 11.728], [9.541, 9.507, 8.063], [1.766, 0.612, 10.67], [3.066, 2.214, 5.922], [0.177, 4.579, 10.507], [0.346, 6.641, 5.764], [4.75, 3.984, 18.532], [7.534, 8.036, 15.454], [9.244, 1.367, 16.478], [2.931, 0.393, 21.102], [6.619, 2.867, 17.897], [8.181, 9.485, 20.624], [4.72, 9.212, 18.626], [6.43, 7.08, 22.637], [7.901, 8.859, 18.582], [5.72, 8.755, 14.68], [6.755, 1.267, 14.955], [6.449, 1.024, 16.906], [9.931, 5.64, 21.114], [2.927, 4.266, 22.587], [8.184, 2.976, 22.21], [3.128, 8.044, 18.336], [4.682, 8.228, 22.208], [9.579, 7.768, 15.379], [1.182, 6.757, 20.821], [4.68, 1.511, 20.817], [4.681, 6.759, 20.819], [2.929, 9.517, 22.57], [4.548, 0.752, 12.946], [8.125, 4.256, 18.438], [2.955, 5.31, 18.95], [1.098, 2.258, 17.377], [10.206, 0.316, 18.805], [4.051, 4.712, 16.744], [9.929, 7.079, 22.636], [2.931, 5.64, 21.114], [9.68, 2.887, 18.706], [1.228, 4.008, 18.541], [3.107, 2.765, 18.699], [8.748, 4.818, 16.644], [6.43, 5.643, 21.111], [2.948, 1.205, 17.37], [9.935, 1.826, 22.63], [4.683, -0.042, 17.027], [8.181, 8.23, 22.209], [8.142, 9.405, 13.952], [8.186, 4.235, 20.631], [1.185, 1.51, 20.812], [1.176, 9.482, 20.623], [6.367, 5.186, 18.993], [6.433, 9.522, 22.58], [7.596, 9.763, 16.794], [4.686, 9.483, 20.624], [9.936, 4.269, 22.588], [1.239, 9.146, 18.393], [2.931, 1.823, 22.637], [6.163, 7.98, 18.854], [9.9, 8.217, 18.587], [4.676, 4.233, 20.631], [4.68, 2.976, 22.212], [7.952, 7.22, 17.31], [6.431, 4.269, 22.582], [2.751, 6.487, 16.977], [6.218, 10.313, 13.64], [9.919, 6.643, 17.124], [2.905, 0.061, 19.007], [8.18, 6.759, 20.82], [9.933, 0.391, 21.104], [6.431, 1.829, 22.633], [1.181, 8.226, 22.208], [6.431, 0.394, 21.105], [2.933, 7.077, 22.64], [9.93, 9.52, 22.579], [8.182, 1.51, 20.817], [3.382, 6.809, 15.234], [1.145, 7.728, 16.924], [1.184, 2.975, 22.21], [1.181, 4.231, 20.629], [6.487, 0.126, 18.954], [7.832, 4.192, 14.427], [4.905, 6.566, 13.402], [7.08, 6.368, 14.574], [8.867, 8.135, 11.775], [2.862, 3.239, 14.688], [4.507, 2.296, 16.452], [10.232, 10.108, 14.968], [6.716, 9.856, 11.693], [9.934, 5.42, 18.972]]}, "run_times": ["melt and quench of 2 cells with the learned potential PET-MAD, 64 runs (154 atoms): 1,925 to 4,629 s each on 4 vCPUs (AMD EPYC, Intel Xeon).", "r²SCAN relaxation, 128 runs (154 atoms): 229 to 1,231 s each on 16 vCPUs (AMD EPYC, Intel Xeon).", "HSE06 single point, 4 runs (154 atoms): 626 to 1,275 s each on 16 vCPUs (AMD EPYC)."]}